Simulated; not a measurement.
{"formula": "CsK2(CO3)2", "space_group": "C2/m", "property": "orbital make-up of the electronic states", "method": {"name": "r²SCAN, with Löwdin's projections of the states", "program": "our DFT code", "known_error": "In our tests on 61 crystals, our DFT code and VASP agreed within 0.05 eV on a centre and 1 point on a share nine times in ten, but another choice of orbitals often changes a share by 10 to 60% of itself, and typically moves a centre by 0.1 eV, or by 0.3 for an early metal's d and 0.7 for a metal's p."}, "notes": ["Our DFT code projects the states on free atoms' orbitals, made orthogonal by Löwdin's method, and our own script averages over energy, so counts and shares are approximate.", "A shell's centre is the mean energy of the middle 80% of its filled states, over all its element's atoms, and its marks are the means around their 10% and 90% points. Its count includes its share of the bonds, so a formally empty shell has one too.", "What a shell has below the lowest energy that is counted, as in the 2s bands of N, O and F, is left out, so its count can be short.", "Energies are from the Fermi level, and states are counted down to −12 eV, or −17 for Cs 5p and K 3p. A shell may have gaps between its marks, so its centre is a mean and needn't be a level. Weight in a distant band can pull a mark far out, and the centre too.", "Densities of states are of both spins, and are converged to about 5%, except beside narrow peaks and in dips. Those at the Fermi level are averaged over about 0.1 eV, so beside a steep edge they take in its tail.", "The empty d shells of Cs and K aren't projected on, though those of Ca, Sr and Ba are. So the other atoms' figures take in part of that weight, and can read up to about a fifth higher than they would beside one of those three.", "The rest of the states lies in shells that aren't named, such as most elements' outer s, or in no orbital, as between the atoms. Most metals' empty p shells aren't projected on, so their neighbours' counts and shares take in part of that weight.", "These states are calculated without spin–orbit coupling, which would split Cs 5p.", "The remaining notes are on the crystal's structure and ground state.", "r²SCAN can give a metal moments that are too large, or that the real one lacks, and can choose the wrong order."], "caution": "The crystal's structure or ground state is in some doubt; see the notes after the results.", "values": {"filled_shells": {"Cs 5p": {"electrons_per_atom": 6.0, "centre_eV": -7.05, "lower_mark_eV": -7.7, "upper_mark_eV": -5.7}, "K 3p": {"electrons_per_atom": 6.0, "centre_eV": -12.14, "lower_mark_eV": -12.3, "upper_mark_eV": -12.0}, "C 2p": {"electrons_per_atom": 1.4, "centre_eV": -5.91, "lower_mark_eV": -6.6, "upper_mark_eV": -5.4}, "O 2p": {"electrons_per_atom": 4.7, "centre_eV": -3.16, "lower_mark_eV": -6.9, "upper_mark_eV": -1.1}}, "states_at_the_fermi_level_per_eV_per_atom": 0.64, "mean_states_per_eV_per_atom_in_ranges_from_the_fermi_level": {"−1.5 to 0 eV": 0.29, "−0.3 to 0 eV": 0.3, "0 to 0.3 eV": 0.31, "0 to 1.5 eV": 0.061}, "shares_at_the_fermi_level_percent": {"O 2p": 98, "the rest": 1}, "states_at_the_fermi_level_per_eV_per_atom_of_its_element": {"C 2p": 0.001, "O 2p": 1.15}}, "structure": {"cell": {"a": 9.91, "b": 5.318, "c": 8.357, "beta": 113.1}, "sites": [["Cs", "2a", 0, 0, 0], ["K", "4i", 0.182, 0, 0.6204], ["C", "4i", 0.4713, 0, 0.2952], ["O", "4i", 0.3316, 0, 0.2204], ["O", "8j", 0.0425, 0.2922, 0.3319]], "relaxed_in": "r²SCAN", "starting_structure": "a calculated one from the Alexandria database"}, "ground_state": {"method": "r²SCAN", "program": "our DFT code", "energy_above_hull_meV_per_atom": 39, "magnetic_order": "ferromagnetic", "kind_of_order_is_decided_in_this_method": false}, "notes_on_the_results": {"notes": ["Within 1.5 eV of the Fermi level the density of states, per eV and atom and averaged over about 0.1 eV, is highest (1.43) at the lower end of that range. Within 1.5 eV of the Fermi level it is lowest (0.000) at the upper end of that range.", "The remaining notes are on the crystal's structure and ground state.", "The crystal's relaxation began in space group P-1 with 11 atoms in the primitive cell, and ended within 0.03 Å of the higher symmetry of space group C2/m.", "The magnetic order is undecided, since a rougher run with opposed spins, which are slight within the atomic spheres, ended near or below parallel spins and wasn't followed up.", "The ground state's Fermi level lies about 0.1 eV above a gap of about 0.5 eV, with 1 electron between them for every 11 atoms, and about 0.2 eV below a gap of about 4.0 eV, with 1 hole between them for every 11 atoms. The crystal's carriers and moments are those of holes in its anions' p bands. A functional without exact exchange spreads such holes too far, and so can a hybrid on the same symmetric structure. A real crystal would probably trap them, on single anions or in bonds between two, and not be a magnetic metal."]}, "run_times": {"this_property": ["Our DFT code, r²SCAN single point with density of states (11 atoms, 320 k-points, 1,890-point k-mesh for the density of states, spin-polarised): 3.3 min on 16 vCPUs (Intel Xeon)."]}}